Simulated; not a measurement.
{"formula": "Ba2AlSbSe5", "space_group": "Cmc2_1", "property": "point defect", "of": {"defect": "Se vacancy", "site": ["Se", "4a", 0, 0.291, 0.0149]}, "method": {"name": "HSE06 supercell at one k-point, with the atoms held where r²SCAN+rVV10 left them after a search in PBEsol, and corrected for its size", "program": "VASP 6.6.1, with our DFT code for the band gap and the permittivities, and pydefect 0.10.1 for the correction", "known_error": "Seven anion vacancies' levels were 0.5 eV from measured ones on average."}, "notes": ["The remaining notes are on the crystal's structure and ground state.", "The gap in r²SCAN+rVV10 is typically 20 to 30% too narrow, by our tests."], "caution": "Some of these results are doubtful; see the notes after them.", "structure": {"cell": {"a": 4.199, "b": 18.597, "c": 13.451}, "sites": [["Ba", "4a", 0, 0.1157, 0], ["Ba", "4a", 0, 0.1297, 0.3587], ["Al", "4a", 0, 0.4472, 0.2663], ["Sb", "4a", 0, 0.2039, 0.6548], ["Se", "4a", 0, 0.0251, 0.6747], ["Se", "4a", 0, 0.291, 0.0149], ["Se", "4a", 0, 0.3207, 0.3102], ["Se", "4a", 0, 0.3435, 0.6776], ["Se", "4a", 0, 0.494, 0.9211]], "relaxed_in": "r²SCAN+rVV10", "starting_structure": "a calculated one from the Alexandria database"}, "values": {"host_band_gap_eV": 1.92, "stable_charges": [2, 0], "further_charges_may_be_stable": true, "transition_levels": [{"charges": "+2/0", "above_valence_band_eV": 1.2, "below_conduction_band_eV": 0.72}]}, "ground_state": {"method": "r²SCAN+rVV10", "program": "our DFT code", "energy_above_hull_meV_per_atom": 13, "magnetic_order": "none"}, "notes_on_the_results": {"notes": ["Charges from +2 to 0 were calculated, in a supercell of 54 atoms whose images lie 11.2 Å apart. There, at one mean-value k-point, away from Γ, VASP relaxed eight defect structures with PBEsol, and then, with r²SCAN+rVV10, the best at each charge that the defect held. A relaxation stops, often at its first step in the second functional, once it is predicted to gain under 4 meV more in the first or 8 meV in the second, and that gain is counted. One that runs out of steps may have up to 50 meV left. The size correction (after Kumagai and Oba) uses a static permittivity of 16 to over 200 by axis. Of three sites it is on the one that is lowest at a charge of +2, by 0.21 and 0.76 eV in PBEsol. Its other charges were started only there, and on another site its levels may differ. Of the five sites that Se has, only three were calculated.", "VASP then ran HSE06 on three of the defect's structures and on the perfect cell, with the atoms held. Those are the states that were stable in r²SCAN or might become so, and the hybrid hasn't tested any other charge. The valence-band top is the perfect cell's highest level, moved by r²SCAN's step from its k-point to the true top, and the gap of 1.9 eV is HSE06's by our DFT code. These values leave out spin–orbit coupling, which narrows the ground state's gap by 0.07 eV.", "As the Fermi level rises through the gap, the defect's charge goes from +2 to 0. (+2/0) lies 1.20 eV above the valence-band top and 0.72 eV below the conduction-band bottom. It takes more than one electron at once (negative U), and there the charge +1 lies 0.14 eV higher. No negative state was found to be stable in the gap.", "Counting from the valence-band top, the study from r²SCAN+rVV10's energies, in the same gap, has (+2/0) at 1.01 eV.", "At a charge of +2, its 2 nearest Sb (at first 2.82 Å away) move about 0.05 Å outwards, and its 3 nearest Ba (at first 3.27 to 3.32 Å away) move about 0.05 Å outwards. At a charge of 0, its 2 nearest Sb (at first 2.82 Å away) move about 0.25 Å inwards, and its 3 nearest Ba (at first 3.27 to 3.32 Å away) move by under 0.05 Å on average.", "No run was made at a negative charge, since the search stops where PBEsol shows no level of the defect's own for more electrons, so such a state isn't ruled out."]}, "run_times": {"this_property": ["Our DFT code, r²SCAN single point, 2 runs (18 atoms): 19 s (20 k-points) and 67 s (80 k-points) on 4 vCPUs (AMD EPYC).", "Our DFT code, r²SCAN single point with band energies (18 atoms, 20 k-points, bands at 54 k-points): 28 s on 16 vCPUs (AMD EPYC).", "Our DFT code, r²SCAN single point with band energies, 2 runs (18 atoms, 20 k-points): 30 s (bands at 10 k-points) and 34 s (bands at 13 k-points) on 4 vCPUs (AMD EPYC).", "Our DFT code, HSE06 single point with band energies (18 atoms, 20 k-points, bands at 3 k-points): 4.2 min on 16 vCPUs (Intel Xeon).", "Our DFT code, r²SCAN single point with band energies (18 atoms, 60 k-points, bands at 4 k-points): 44 s on 4 vCPUs (Intel Xeon).", "Our DFT code, r²SCAN DFPT Γ-point phonons, permittivity and Born charges with their ground state (18 atoms, 40 k-points, further k-points of its own for the field's response): 2.8 min on 16 vCPUs (Intel Xeon).", "Our DFT code, r²SCAN DFPT Γ-point phonons with their ground state (18 atoms, 120 k-points): 4.5 min on 16 vCPUs (Intel Xeon).", "pydefect, finite-size charge corrections, 10 runs: 2 to 4 s each on 4 vCPUs, summing to 32 s.", "Its runs, timed or not, include those on the perfect crystal, and the semilocal search for the defect's structures."]}}